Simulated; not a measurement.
{"formula": "LiEuO2", "space_group": "Pnma", "property": "band gap and magnetic moments under pressure", "method": {"name": "r²SCAN, from cells of slightly less and more volume with the shape and atoms relaxed, at 0 K", "program": "dft", "known_error": "In our tests of r²SCAN on nine mostly stiff crystals without moments, the gap's dE/d ln V was on average 1.0 eV from the measured one and its dE/dP 7 meV per GPa, though a soft crystal's error per GPa can be many times that, and those tests say nothing of a magnet's slopes."}, "notes": ["The remaining notes are on the crystal's structure and ground state.", "A real form can lie above another if it is made at high pressure or temperature. DFT can also misrank two forms, as r²SCAN puts rutile above anatase, and hcp Co above bcc.", "r²SCAN puts Eu's filled 4f levels too high, which narrows the gap of a compound of divalent Eu or closes it, and its volume can be 5% too small. It also binds trivalent Eu too weakly, by about 0.6 eV for each Eu atom beyond its usual error, in our test against measurement.", "Beside the open 4f shell of trivalent Ce, Eu or Yb, the gap in r²SCAN usually opens at the 4f levels, and was 4 to 8 times too narrow in our tests on five oxides.", "r²SCAN can choose the wrong magnetic order, or give one to a crystal that really has none."], "caution": "Some of these results are doubtful; see the notes after them.", "values": {"gap_slope_with_pressure_meV_per_GPa": 2.2, "gap_slope_with_log_volume_eV": -0.24, "least_direct_gap_slope_with_log_volume_eV": -1.51, "log_moment_slope_with_log_volume": 0.11, "hydrostatic_bulk_modulus_GPa": 110}, "structure": {"cell": {"a": 11.36, "b": 3.462, "c": 5.342}, "sites": [["Li", "4c", 0.0643, 0.25, 0.097], ["Eu", "4c", 0.3598, 0.25, 0.0466], ["O", "4c", 0.0289, 0.25, 0.7479], ["O", "4c", 0.1996, 0.25, 0.3045]], "relaxed_in": "r²SCAN", "starting_structure": "a calculated one from the Materials Project"}, "ground_state": {"method": "r²SCAN", "program": "dft", "energy_above_hull_meV_per_atom": 15, "band_gap_eV": 0.12, "magnetic_order": "ferromagnetic"}, "notes_on_the_results": {"notes": ["With 1% less and more volume (steps of 0.01 in ln V), and the shape and atoms relaxed, in the same magnetic order, the pressure changes by +1.12 and −1.07 GPa, which is a bulk modulus of 110 GPa. Each 1% of volume changes a by 0.37%, b by 0.31% and c by 0.32%.", "The r²SCAN gap changes by +3 meV when squeezed and by −2 meV when stretched, so dE/d ln V is −0.24 eV and dE/dP is 2.2 meV per GPa.", "The least direct gap changes by +15 meV when squeezed and by −15 meV when stretched, so its dE/d ln V is −1.51 eV and its dE/dP is 13.8 meV per GPa.", "The integral of the spin density's size, which is 1.59 μB per atom, changes by −0.11% when squeezed and by +0.11% when stretched, so d ln m/d ln V is 0.11. The net moment doesn't change.", "A slope of under 1 eV in the volume is within the method's error, so even its sign is unsure.", "The remaining notes are on the crystal's structure and ground state.", "Another structure of this formula, one built by analogy in space group P2_1/c, lies 8 meV per atom below the crystal.", "Its Eu has a moment of about 6 μB, which marks it as trivalent, or nearly so. The real trivalent ion has no moment in its ground state, since its orbital moment, which is left out here, cancels its spin. r²SCAN also puts its one empty majority-spin 4f level at or just above the Fermi level, which closes any real gap or makes it far too narrow."]}, "run_times": {"this_property": ["r²SCAN relaxation in a fixed cell, 8 runs (16 atoms, 210 k-points, spin-polarised): from 22 s (2 steps) to 42 s (5 steps) on 16 vCPUs (AMD EPYC), summing to 3.9 min.", "r²SCAN single point with band energies, 3 runs (16 atoms, 210 k-points, bands at 131 k-points, spin-polarised): 21 to 26 s each on 16 vCPUs (AMD EPYC), summing to 71 s.", "Together these used 82 vCPU-minutes."]}}